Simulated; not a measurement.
{"formula": "NbVO4", "space_group": "C222_1", "property": "magnetic ordering temperature, exchange couplings and magnons", "method": {"name": "r²SCAN+U (U = 1 eV on V) fit to collinear orders' energies, with a classical Monte Carlo", "program": "The DFT code and UppASD 6.0.2", "known_error": "On oxides and fluorides with a U it was mostly too low, and came within a quarter of the measured ordering temperature for 7 of 9 in our first test but only 1 of 11 in a second, where it gave 0.1 to 2 times the measured one, and it was far too high for a ferromagnetic iodide."}, "notes": ["The couplings are from the energies of collinear orders, with the relaxed crystal held. 14 runs were made, in cells of up to 24 atoms. The k-meshes have 64 to 128 points.", "The Curie–Weiss temperature is much rougher than an ordering temperature, and can have the wrong sign where couplings compete.", "A coupling's neighbours are the number of such pairs that an atom of its first site has, on average.", "With the same couplings, quantum spins S would have mean-field and Curie–Weiss temperatures (S + 1)/S times as large as these classical ones.", "With a U the couplings and magnons may still be too strong. Classical spins order too low, which can hide that in the temperature.", "The remaining notes are on the crystal's structure and ground state.", "In our tests on oxides, the gap in r²SCAN with a U missed measured ones by 0.5 eV on average, and was about as often too wide as too narrow.", "r²SCAN+U can choose the wrong magnetic order, or give one to a crystal that really has none."], "caution": "The crystal's structure or ground state is in some doubt; see the notes after the results.", "values": {"curie_temperature_K": 127, "mean_field_temperature_K": 208, "curie_weiss_temperature_K": 208, "model_keeps_the_order": true, "magnon_bandwidth_meV": 102, "spin_wave_stiffness_meV_Å2": 107, "exchange_stiffness_pJ_per_m": 1.2, "mean_spins_with_what_they_induce_μB": {"V": 2.0}, "chief_couplings": [{"pair": "V–V", "distance_Å": 3.9, "neighbours": 4, "J_meV": 12.4}, {"pair": "V–V", "distance_Å": 5.5, "neighbours": 2, "J_meV": 0.9}, {"pair": "V–V", "distance_Å": 5.5, "neighbours": 2, "J_meV": 0.4}, {"pair": "V–V", "distance_Å": 5.57, "neighbours": 4, "J_meV": 0.29}, {"pair": "V–V", "distance_Å": 5.62, "neighbours": 2, "J_meV": 0.24}]}, "structure": {"cell": {"a": 5.502, "b": 5.526, "c": 9.658}, "sites": [["Nb", "4b", 0, 0.2287, 0.25], ["V", "4a", 0.7386, 0, 0], ["O", "8c", 0.0021, 0.2448, 0.0441], ["O", "8c", 0.2456, 0.5036, 0.7847]], "relaxed_in": "r²SCAN+U (U = 1 eV on V)", "starting_structure": "a calculated one from the Materials Project"}, "ground_state": {"method": "r²SCAN+U", "program": "dft", "energy_above_hull_meV_per_atom": 62, "magnetic_order": "ferromagnetic"}, "notes_on_the_results": {"notes": ["They are fitted to E = −Σ J e·e over pairs of unit vectors, so a positive J favours parallel spins. There are 5 couplings, out to 5.6 Å, which take in those of longer bonds. The fit has no separate term for one bond within that reach. The fit misses the energies by 0.01 meV per spin, where those energies span 51 meV per spin.", "All of one atom's couplings add up to: V +53.7 meV.", "In the model this order is stable against every small turn, so no spiral, canting or other order lies lower.", "The magnons are from linear spin-wave theory without anisotropy. Their stiffness is the geometric mean of three principal values that run from 29 to 220 meV Å².", "The remaining notes are on the crystal's structure and ground state.", "The crystal lies 62 meV per atom above another structure of this formula, one from OQMD in space group C2/m."]}, "run_times": {"this_property": ["r²SCAN+U single point, 2 runs (12 atoms, 128 k-points, spin-polarised): 21 to 26 s each on 4 vCPUs (AMD EPYC).", "r²SCAN+U single point, 12 runs (24 atoms, spin-polarised): from 9 s to 43 s (both of those: 64 k-points) on 16 vCPUs (AMD EPYC), summing to 5.5 min.", "UppASD, classical Heisenberg Monte Carlo temperature scan with the model's ground state and spin waves (2 spins and 14 couplings per cell, supercells of some thousands of spins): 21 s on 16 vCPUs (Intel Xeon).", "Together these used 96 vCPU-minutes."]}}